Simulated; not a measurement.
{"formula": "ZrPdPtAu", "space_group": "I-4m2", "property": "optical response and colour of a metal", "method": {"name": "r²SCAN", "program": "dft", "known_error": "In our tests on 21 metals, its reflectance near 633 nm missed the measured one by 4 percentage points in the median, but by 19 to 28 in copper, TiN and AuAl₂, and in an earlier test by 38 in VN."}, "notes": ["The spectrum is that of independent particles, without local fields or spin–orbit coupling. The free electrons' damping isn't calculated, but taken as 0.1 eV. The transitions between bands are smeared by 0.1 eV, and their lifetimes, which would smooth peaks and dips, are left out.", "A reflectance is a flat surface's at normal incidence, and the colour is that of its mirror reflection in daylight. They and ε are means over polarisations. The film is free-standing and has that mean ε, and the sunlight is AM1.5G. The sphere is far smaller than the wavelength, and a value for a range is a mean over photon energy. The dip is the lowest clear local minimum from 390 to 750 nm, and its place is only rough.", "r²SCAN puts the filled d bands of Au too high, so any transitions from them begin too low, in a true metal by some tenths of an eV.", "The lowest plasmon is taken as the first energy at which ε₁ rises through zero with an ε₂ under 2, or under 5 if that zero is sharp. The strongest peak of energy loss can lie far higher. Over 8 eV ε₁ often grazes zero, so the plasmon can be many eV wide, and another zero could have counted. Its energy hasn't been tested against measurement."], "structure": {"cell": {"a": 4.079, "c": 8.079}, "sites": [["Zr", "2a", 0, 0, 0], ["Pd", "2c", 0, 0.5, 0.25], ["Pt", "2d", 0, 0.5, 0.75], ["Au", "2b", 0, 0, 0.5]], "relaxed_in": "r²SCAN", "starting_structure": "a calculated one from the Alexandria database"}, "values": {"unscreened_plasma_energy_of_free_electrons_eV": 4.55, "least_unscreened_plasma_energy_over_polarisations_eV": 4.37, "polarisation_of_plasmon_and_onset": "along c", "lowest_plasmon_eV": 11.65, "interband_onset_eV": 0.7, "reflectance_percent": {"450 nm": 56, "550 nm": 50, "633 nm": 55, "650 nm": 56}, "permittivity_at_633_nm": {"ε1": 9.0, "ε2": 28}, "dip_in_reflectance": {"wavelength_nm": 540, "reflectance_percent": 50}, "interband_ε2": {"0.5 eV": 0.59, "0.75 eV": 5.0, "1 eV": 7.6, "1.25 eV": 10, "1.5 eV": 16, "2 eV": 26, "3 eV": 19, "5 eV": 11}, "colour_CIELAB": {"L*": 77, "a*": 3, "b*": -2, "C*": 4}, "sunlight_absorbed_by_an_opaque_piece_percent": 49, "daylight_through_a_10_nm_film_percent": 19, "width_of_hyperbolic_range_eV": 0.0, "absorption_of_a_small_sphere_in_water_um2_per_um3": {"400 to 700 nm": 9.5, "700 to 1350 nm": 3.2}, "mean_interband_ε2_from_800_to_2500_nm": 7.9}, "ground_state": {"method": "r²SCAN", "program": "dft", "energy_above_hull_meV_per_atom": 9, "magnetic_order": "none"}, "notes_on_the_results": {"notes": ["The free electrons' plasma energy is 4.55 eV (4.4 across c and 4.9 along c). The plasmon is given for light polarised along c, where the crystal conducts best. That polarisation's ε₁ first rises through zero at 0.96 eV, but with an ε₂ of 6.0 that is too damped to count as a plasmon. The lowest zero that is sharp, or has little loss, is the plasmon at 11.65 eV.", "Up to 8 eV, the mean ε₂ of the transitions between bands has a local peak of 32 at 1.8 eV. For light polarised along c, the ε₂ of the transitions between bands first reaches 1 at 0.70 eV. A clear window, in which it stays under 1 just above the plasmon, is looked for only where the plasmon lies under 5 eV.", "At 633 nm, depending on the polarisation, it reflects 58% across c and 51% along c, a contrast of 7 points.", "Between 0.5 and 5 eV, a small sphere of it in water absorbs with its most prominent peak at 0.89 eV, where its cross-section for each volume is 7.9 μm² per μm³ and ε is −3.9 + 6.3i for the polarisation that absorbs most. By 5 eV that cross-section has risen further, to 49. The sphere's plasmon needs ε₁ near −3.5 and a small ε₂.", "From 3.81 eV to 4.36 eV, ε₁ is negative for one polarisation and positive for another, and that is the widest of several such stretches. But to count as hyperbolic it has to be larger in size than ε₂ in both, and no such range is 0.05 eV wide. Within that stretch it comes nearest at 4.28 eV, where ε is −2.1 + 14i across c and 3.9 + 26i along c."]}, "run_times": {"this_property": ["r²SCAN single point with independent-particle optics (4 atoms, 864 k-points, 70 bands, k·p interpolation between the k-points): 45 s on 4 vCPUs (AMD EPYC)."]}}